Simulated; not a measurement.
{"formula": "Cs2Pd3Se4", "space_group": "Fmmm", "property": "Seebeck coefficient against doping and temperature", "of": {"carriers": "electrons"}, "method": {"name": "Boltzmann equation at a constant relaxation time, on r²SCAN's bands with spin–orbit coupling and without rVV10", "program": "The DFT code and BoltzTraP2 26.3.1", "known_error": "In our only tests with gaps over 1 eV in r²SCAN, on three oxides and TiCoSb, whose gaps reach 2.2 eV, it fell short of all 14 measured coefficients, typically by a third."}, "notes": ["BoltzTraP2 interpolated the bands from 180 k-points that symmetry leaves distinct, and misses further points near the edges by about 1 meV.", "Each mass is that of one parabolic band with as many electrons and the same conductivity or Seebeck coefficient. Those are of the electrons alone, and count the undoped crystal's own among them.", "The values without an axis are for grains of all orientations side by side.", "While one sign of carrier conducts, the coefficient depends on how the relaxation time changes with energy, and not on its length. The second set of values has scattering in proportion to the density of states, which in doped crystals missed measurements by more, nearly always falling short, and sometimes had the wrong sign.", "The highest power factor is sought among the dopings of 10¹⁷ to 10²¹ per cm³ that give the coefficient the carriers' own sign, and leave the Fermi level within 0.5 eV of the gap.", "Doping only moves the Fermi level in the static crystal's bands, which is crude at 10²¹ per cm³. Phonon drag and polarons are left out, and whether the crystal can be so doped or so heated isn't calculated.", "The remaining notes are on the crystal's structure and ground state.", "The gap in r²SCAN+rVV10 is typically 20 to 30% too narrow, by our tests."], "caution": "Some of these results are doubtful; see the notes after them.", "structure": {"cell": {"a": 6.489, "b": 11.108, "c": 14.085}, "sites": [["Cs", "8i", 0, 0, 0.346], ["Pd", "4a", 0, 0, 0], ["Pd", "8e", 0.25, 0.25, 0], ["Se", "16m", 0, 0.1677, 0.1152]], "relaxed_in": "r²SCAN+rVV10", "starting_structure": "a calculated one from the Materials Project"}, "values": {"net_doping_per_cm3": [1e+18, 1e+19, 1e+20, 1e+21], "seebeck_coefficient_microvolt_per_K": {"300 K": [-647, -449, -258, -90], "600 K": [-723, -525, -327, -133], "900 K": [-660, -554, -357, -158]}, "seebeck_coefficient_with_scattering_by_density_of_states_microvolt_per_K": {"300 K": [-559, -363, -185, -73], "600 K": [-675, -477, -283, -107], "900 K": [-640, -521, -325, -132]}, "seebeck_coefficient_by_axis_microvolt_per_K": {"a": {"300 K": [-625, -428, -240, -85], "600 K": [-714, -516, -319, -131], "900 K": [-671, -552, -355, -159]}, "b": {"300 K": [-670, -472, -275, -87], "600 K": [-729, -530, -332, -134], "900 K": [-594, -559, -363, -164]}, "c": {"300 K": [-665, -467, -274, -99], "600 K": [-731, -532, -334, -134], "900 K": [-710, -553, -355, -151]}}, "conductivity_over_relaxation_time_1e18_per_ohm_m_s": {"300 K": [0.026, 0.26, 2.5, 22], "600 K": [0.022, 0.22, 2.2, 19], "900 K": [0.022, 0.18, 1.8, 16]}, "conductivity_over_relaxation_time_by_axis_1e18_per_ohm_m_s": {"a": {"300 K": [0.038, 0.38, 3.6, 27], "600 K": [0.028, 0.28, 2.8, 24], "900 K": [0.027, 0.23, 2.2, 20]}, "b": {"300 K": [0.019, 0.19, 2.0, 19], "600 K": [0.018, 0.18, 1.8, 16], "900 K": [0.019, 0.15, 1.5, 13]}, "c": {"300 K": [0.021, 0.21, 2.1, 21], "600 K": [0.02, 0.2, 1.9, 18], "900 K": [0.019, 0.16, 1.6, 15]}}, "undoped_seebeck_coefficient_microvolt_per_K": {"600 K": -404, "900 K": -339}, "undoped_seebeck_coefficient_with_scattering_by_density_of_states_microvolt_per_K": {"600 K": -483, "900 K": -373}, "undoped_seebeck_coefficient_by_axis_microvolt_per_K": {"a": {"600 K": -547, "900 K": -399}, "b": {"600 K": 5, "900 K": -86}, "c": {"600 K": -788, "900 K": -608}}, "undoped_conductivity_over_relaxation_time_1e18_per_ohm_m_s": {"600 K": 0.00013, "900 K": 0.01}, "undoped_conductivity_over_relaxation_time_by_axis_1e18_per_ohm_m_s": {"a": {"600 K": 0.00016, "900 K": 0.012}, "b": {"600 K": 0.00015, "900 K": 0.011}, "c": {"600 K": 9.8e-05, "900 K": 0.0076}}, "undoped_carriers_of_each_sign_per_cm3": {"600 K": 4100000000000000.0, "900 K": 4e+17}, "fermi_level_above_the_conduction_band_bottom_eV": {"300 K": [-0.12, -0.06, 0.0, 0.1], "600 K": [-0.31, -0.19, -0.07, 0.08], "900 K": [-0.51, -0.34, -0.16, 0.04]}, "conductivity_mass_in_electron_masses": {"300 K": [1.1, 1.1, 1.1, 1.3], "600 K": [1.3, 1.3, 1.3, 1.5], "900 K": [1.6, 1.6, 1.6, 1.8]}, "seebeck_mass_in_electron_masses": {"300 K": [3.3, 3.3, 3.4, 3.2], "600 K": [3.0, 3.0, 2.9, 2.6], "900 K": [2.5, 2.5, 2.5, 2.2]}, "highest_power_factor_over_relaxation_time_1e10_W_per_m_K2_s": {"300 K": 23, "600 K": 38, "900 K": 41}, "doping_at_that_power_factor_per_cm3": {"300 K": 4e+20, "600 K": 6e+20, "900 K": 7e+20}, "seebeck_coefficient_at_that_power_factor_microvolt_per_K": {"300 K": -151, "600 K": -178, "900 K": -191}, "gap_of_these_bands_eV": 1.21}, "ground_state": {"method": "r²SCAN+rVV10", "program": "dft", "energy_above_hull_meV_per_atom": 0, "magnetic_order": "none"}, "notes_on_the_results": {"notes": ["The undoped crystal's own electrons and holes change the coefficient by 10 μV/K or more up to 10¹⁸ per cm³ at 900 K, and the second set's often at heavier doping and lower temperature too. Those values hang on the gap, and on giving electrons and holes the same relaxation time. r²SCAN usually makes a gap too narrow. HSE06 gives these bands a gap of 1.80 eV.", "The bands have a gap of 1.21 eV, against a gap of 1.22 eV without spin–orbit coupling.", "Within 0.3 eV of their bottom, the conduction bands have minima at a point near k = (0.4, 0.01, 0.99) (2 valleys), at a point near k = (0, 0.72, 1) (2 valleys, 0.03 eV higher) and at the zone-boundary point k = (0, 1, 0) (one valley, 0.28 eV higher). Here k is in the reciprocal axes of the conventional cell. Valleys with a barrier of under 15 meV between them count as one.", "The undoped values hang on the gap, and the coefficient above all on the assumption that electrons and holes have the same relaxation time. At 600 K they hold only for a perfect crystal, since a real one's defects can outnumber so few carriers. At 600 K the coefficient can be tens of μV/K off, since the sums count no state over 18 kT from the Fermi level. At 300 K the gap is too wide for the sums to give them.", "The remaining notes are on the crystal's structure and ground state.", "An estimate puts this formula's other structure higher. It rests on a stored DFT result in the DFT code's r²SCAN, shifted by a fit to the scale of the DFT code's r²SCAN+rVV10. Only the shift depends on a structure that a learned potential relaxed."]}, "run_times": {"this_property": ["r²SCAN single point, 2 runs (9 atoms): 7 s (32 k-points) and 20 s (189 k-points) on 4 vCPUs (AMD EPYC).", "r²SCAN single point with band energies, 3 runs (9 atoms, 32 k-points): from 11 s (bands at 34 k-points) to 14 s (bands at 74 k-points) on 4 vCPUs (AMD EPYC), summing to 37 s.", "r²SCAN+SOC single point with band energies, 3 runs (9 atoms, 32 k-points): from 11 s (bands at 16 k-points) to 37 s (bands at 164 k-points) on 16 vCPUs (AMD EPYC), summing to 63 s.", "BoltzTraP2, band interpolation and Boltzmann transport (9 atoms, 8 bands, 180 irreducible k-points): 6 s on 4 vCPUs (AMD EPYC).", "BoltzTraP2, band interpolation and search for valleys (9 atoms, 8 bands, 180 irreducible k-points): 3 s on 4 vCPUs (AMD EPYC).", "Together these used 22 vCPU-minutes."]}}